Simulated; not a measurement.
{"formula": "SrNbO3", "space_group": "Pnma", "property": "lattice thermal conductivity", "of": {"temperature_K": 300}, "method": {"name": "the phonons' Boltzmann equation with three-phonon, four-phonon and isotope scattering but none by electrons, and wave-like tunnelling between branches, on forces from r²SCAN", "program": "The DFT code, phono3py 4.13 and FourPhonon 1.3, with our own scripts for the force constants", "known_error": "In our test on six metals, against the lattice's part in published calculations that have the electrons' scattering, three came within 15% and three were about 2 to 4 times too high, and four carbides and nitrides that we checked for their high values were 4 to 9 times too high."}, "notes": ["The conductivity is a mean over directions, for the perfect lattice as it is at 0 K, whether or not that survives to this temperature.", "The force constants were fitted to the forces in 70 randomly displaced supercells, without the long-range forces of Born charges, which need a gap.", "In r²SCAN the crystal has no gap, or one of under 0.1 eV. Heat that electrons carry, which is most of a good metal's, is left out, and so is their scattering of phonons. In our test, InAs, InSb and black phosphorus, whose calculated gaps are under 0.1 eV, came within 13% of their measured conductivities. Cu, TiC and θ-TaN came within 15% of the lattice's part in published calculations that have that scattering, but W was 4 times as high. Al was about 2 to 3.5 times as high as published even without it. TiN, HfN, TaC and NbC, which were checked for their high values, were 4 to 9 times as high as published lattice parts.", "The strongest bonds set the cubic forces' share, which says little of a loosely held atom.", "The carriers' medians are weighted by the heat that each mode carries, and that of the free path needn't be the product of the other two. These medians follow whichever modes still carry the heat, so more scattering can raise them.", "Branches are counted from the lowest at each wavevector.", "The phonons' mesh has 405 wavevectors, and a listed mode's share of the heat is that of all its equivalent wavevectors together. The modes nearest Γ also stand for the longer waves that the mesh misses, so their shares, and those of the lowest frequencies, depend on the mesh.", "Tunnelling between branches is in the conductivity, and is left out of the shares of the heat and of the medians.", "The grains' walls are taken to scatter every phonon. The values by axis within one grain have the bulk crystal's tunnelling.", "An element's sites are numbered in the order in which the structure lists them.", "The heat capacity and the diffusivity too are the vibrations' alone.", "The supercells' electrons are smeared by 0.2 eV, which weakens any anomaly that comes from the Fermi surface.", "Wavevectors q are in the reciprocal axes of the conventional cell."], "values": {"conductivity_W_per_m_K": 4.7, "conductivity_by_axis_W_per_m_K": {"a": 4.8, "b": 4.6, "c": 4.6}, "isotopically_pure_conductivity_W_per_m_K": 4.7, "conductivity_in_100_nm_grains_W_per_m_K": 4.0, "conductivity_by_axis_within_one_100_nm_grain_W_per_m_K": {"a": 4.1, "b": 4.0, "c": 3.9}, "frequency_below_which_heat_is_carried_in_100_nm_grains_cm-1": {"50%": 161, "90%": 405}, "percent_of_heat_by_the_lowest_three_branches_in_100_nm_grains": 30, "lattice_thermal_diffusivity_mm2_per_s": 1.8, "isochoric_heat_capacity_MJ_per_m3_K": 2.56, "heat_carriers": {"median_free_path_nm": 4.7, "median_speed_km_per_s": 3.0, "median_lifetime_ps": 1.8, "percent_of_heat_capacity_that_carries_half_the_heat": 5.1}, "frequency_below_which_heat_is_carried_cm-1": {"50%": 146, "90%": 391}, "percent_of_heat_by_frequency_cm-1": {"0 to 50": 24, "50 to 100": 18, "100 to 150": 10, "150 to 200": 15, "200 to 250": 9, "250 to 300": 5, "300 to 350": 3, "350 to 400": 7, "400 to 450": 4, "over 450": 5}, "percent_of_heat_by_branch": {"1": 18, "2": 13, "3": 8, "4": 1, "5": 1, "6": 0, "7 to 60": 58}, "modes_that_carry_the_most_heat": [{"branch": 3, "at": "q = (1/9, 0, 0)", "equivalent_wavevectors": 2, "frequency_cm-1": 45, "speed_km_per_s": 6.5, "lifetime_ps": 24, "percent_of_heat": 3.0}, {"branch": 1, "at": "q = (1/9, 1/5, 1/9)", "equivalent_wavevectors": 8, "frequency_cm-1": 42, "speed_km_per_s": 3.2, "lifetime_ps": 19, "percent_of_heat": 2.1}, {"branch": 3, "at": "q = (0, 0, 1/9)", "equivalent_wavevectors": 2, "frequency_cm-1": 43, "speed_km_per_s": 6.4, "lifetime_ps": 15, "percent_of_heat": 1.9}, {"branch": 1, "at": "q = (0, 0, 1/9)", "equivalent_wavevectors": 2, "frequency_cm-1": 23, "speed_km_per_s": 3.4, "lifetime_ps": 51, "percent_of_heat": 1.8}, {"branch": 1, "at": "q = (1/9, 0, 1/9)", "equivalent_wavevectors": 4, "frequency_cm-1": 31, "speed_km_per_s": 3.3, "lifetime_ps": 26, "percent_of_heat": 1.6}, {"branch": 2, "at": "q = (0, 1/5, 0)", "equivalent_wavevectors": 2, "frequency_cm-1": 29, "speed_km_per_s": 3.4, "lifetime_ps": 31, "percent_of_heat": 1.5}, {"branch": 1, "at": "q = (1/9, 1/5, 0)", "equivalent_wavevectors": 4, "frequency_cm-1": 40, "speed_km_per_s": 3.7, "lifetime_ps": 16, "percent_of_heat": 1.4}, {"branch": 1, "at": "q = (0, 1/5, 1/9)", "equivalent_wavevectors": 4, "frequency_cm-1": 40, "speed_km_per_s": 3.5, "lifetime_ps": 15, "percent_of_heat": 1.2}], "heat_capacity_weighted_anharmonic_linewidth_percent_of_frequency": 2.3, "cubic_forces_at_classical_thermal_displacements_percent_of_harmonic": 14, "four_phonon_percent_of_heat_carrying_phonons_scattering": 12, "tunnelling_percent_of_conductivity": 11}, "structure": {"cell": {"a": 5.687, "b": 8.08, "c": 5.692}, "sites": [["Sr", "4c", 0.0119, 0.25, 0.5001], ["Nb", "4a", 0, 0, 0], ["O", "4c", 0.4965, 0.25, 0.4687], ["O", "8d", 0.224, 0.5158, 0.276]], "relaxed_in": "r²SCAN", "starting_structure": "a measured one from the Crystallography Open Database"}, "ground_state": {"method": "r²SCAN", "program": "dft", "energy_above_hull_meV_per_atom": 0, "magnetic_order": "none"}, "notes_on_the_results": {"notes": ["The conductivity would be 15% higher without four-phonon scattering, and 1% lower in the relaxation-time approximation.", "Our own correction for the longest sound waves, which phono3py's mesh samples poorly, gives 8% of the conductivity.", "Tunnelling isn't calculated again for the mean values without four-phonon scattering, with one isotope of each element and in grains, but is held at 0.51 W/(m K).", "By the fitted force constants, the lowest optical mode at Γ is 63 cm⁻¹, with 67% of its kinetic energy on O (34% on O1 and 33% on O2) and 33% on Sr; and the lowest mode of the waves that double the cell, at q = (0, 1/2, 0), is 64 cm⁻¹, moving the atoms mostly along a, with 66% of its kinetic energy on Sr, 23% on Nb and 10% on O.", "A separate calculation of its harmonic spectrum, by frozen waves, found no imaginary mode at its own wavevectors."]}, "run_times": {"this_property": ["Drawing of randomly displaced supercells: 3 s on 4 vCPUs (AMD EPYC).", "r²SCAN single point, 74 runs: from 26 s (60 atoms, 30 k-points) to 2.0 min (100 atoms, 36 k-points) on 16 vCPUs (AMD EPYC), summing to 63 min.", "phono3py and FourPhonon, phonon Boltzmann transport with three-phonon scattering and randomly sampled four-phonon processes, after a fit of force constants to given forces (20 atoms, 405 three-phonon q-points): 10 min on 16 vCPUs (Intel Xeon).", "Together these used 20 vCPU-hours."]}}